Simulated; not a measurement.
{"material": "V₂B₃ on Si(001)", "family": "metallic compounds on silicon and germanium", "design": {"semiconductor": "Si", "face": "(001)", "contact": "V2B3"}, "name": "V₂B₃ on Si(001)", "semiconductor": "Si", "semiconductor_face": "(001)", "contact": "V2B3", "contact_structure": "relaxed from COD 1510956", "contact_space_group": "Cmcm", "spin": "none, so any magnetic order is left out", "terminating_element": null, "segregated_element": null, "method": "Periodic cells of alternating semiconductor and contact, each with two interfaces and its own orientation of the contact, which takes the strain. The learned potential PET-MAD chose each cell's endings and arrangement. Our DFT code then relaxed all but the semiconductor's middle in r²SCAN (PAW, 480 eV). A barrier joins r²SCAN's Fermi level to the bulk's HSE06 band edges through the electrostatic potential in that middle, with spin–orbit coupling in the valence edge. It and the interface energy are means of the cell's two interfaces. The interface energy is against the bulk semiconductor and the strained contact, whose strain energy is the learned potential's, at the chemical potentials given, and against the pure element for any added atoms. A relaxation has settled once its forces are under 0.12 eV/Å and the next step promises under 0.03 eV, or once they are under 0.35 eV/Å and two steps have gained under 0.03 eV.", "check_against_measurements": {"summary": "This method failed its comparison with measurements on such contacts. Against published barriers of 12 compound contacts on Si and Ge, half of them sputtered nitrides and most with one reading, it was 0.30 eV off (root mean square). The difference between two contacts was 0.36 eV off, which is worse than the 0.26 eV of predicting none, and had the right sign in only 7 of 18 pairs that differ by 0.2 eV or more. Three of the nitrides, including the worst miss, had an amorphous layer at the interface, which the calculation lacks, but it fails without them too. SiGe and interface energies are unchecked. So these values are this method's, and aren't known to be a real contact's.", "properties": {}}, "notes": ["with one cell, the barrier is that of the arrangement found, and another search could give a different one", "every interface is clean and at 0 K; the search lets the outer 3 to 4 Å of each crystal mix, which for a reactive metal can take up most or all of the contact, as that may be only 11 Å thick", "the search is short and can miss the lowest arrangement, and the barriers have no image lowering or band bending", "the k-mesh is shifted to leave out the zone's centre, so states at a band's very edge aren't sampled; a negative barrier means that the Fermi level lies in the band, and its size is rough", "VASP supplied the band edges' small steps from the k-mesh to the true extrema, and the spin–orbit shift"], "electron_barrier_eV": 0.51, "hole_barrier_eV": 0.61, "hse06_band_gap_eV": 1.12, "interface_energy_J_per_m2": 1.86, "values_are": "means over the cells", "cells_without_a_result": 0, "barrier_standard_error_eV": 0.14, "barrier_standard_error_is": "from the 0.14 eV by which such a contact's cells usually scatter", "chemical_potentials_against_the_elements_eV": {"Si": 0.0, "V": -1.06, "B": -0.71}, "cells": [{"contact_face": "(010)", "contact_strains_percent": [2.4, 0.6], "area_angstrom2": 74.0, "formula": "B96Si85V73", "electron_barrier_eV": 0.51, "hole_barrier_eV": 0.61, "interface_energy_J_per_m2": 1.86, "rough_electron_barriers_at_the_semiconductors_upper_and_lower_faces_from_the_field_in_its_middle_eV": [0.59, 0.44], "depth_of_the_deepest_atom_whose_bonding_differs_from_the_bulks_angstrom": 4.0, "k_mesh": [4, 4, 1], "largest_force_eV_per_angstrom": 0.119, "relaxation_settled": true, "thickest_mixed_layer_angstrom": 0.2, "contact_atoms": 169, "contact_atoms_over_3.6_angstrom_from_the_semiconductors": 122, "structure_from_the_learned_potential": {"lattice_angstrom": [[3.846, 7.693, 0.0], [-7.693, 3.846, 0.0], [-2.98, -1.451, 42.073]], "species": ["V", "V", "V", "V", "V", "V", "V", "V", "B", "B", "B", "B", "B", "B", "B", "B", "B", "B", "B", "B", "B", "B", "B", "B", "V", "V", "V", "V", "V", "V", "V", "V", "Si", "Si", "Si", "Si", "Si", "V", "Si", "Si", "Si", "Si", "Si", "Si", "Si", "Si", "Si", "Si", "Si", "Si", "Si", "Si", "Si", "Si", "Si", "Si", "Si", "Si", "Si", "Si", "Si", "Si", "Si", "Si", "Si", "Si", "Si", "Si", "Si", "Si", "Si", "Si", "Si", "Si", "Si", "Si", "Si", "Si", "Si", "Si", "Si", "Si", "Si", "Si", "Si", "Si", "Si", "Si", "Si", "Si", "Si", "Si", "Si", "Si", "Si", "Si", "Si", "Si", "Si", "Si", "Si", "Si", "Si", "Si", "Si", "Si", "Si", "Si", "Si", "Si", "Si", "Si", "Si", "Si", "Si", "Si", "Si", "Si", "V", "V", "V", "V", "V", "V", "V", "V", "B", "B", "B", "B", "B", "B", "B", "B", "B", "B", "B", "B", "B", "B", "B", "B", "V", "V", "V", "V", "V", "V", "V", "V", "B", "B", "B", "B", "B", "B", "B", "B", "B", "B", "B", "B", "B", "B", "B", "B", "V", "V", "V", "V", "V", "V", "V", "V", "V", "V", "V", "V", "V", "V", "V", "V", "B", "B", "B", "B", "B", "B", "B", "B", "B", "B", "B", "B", "B", "B", "B", "B", "V", "V", "V", "V", "V", "V", "V", "V", "B", "B", "B", "B", "B", "B", "B", "B", "B", "B", "B", "B", "B", "B", "B", "B", "V", "V", "V", "V", "V", "V", "V", "V", "B", "B", "B", "B", "B", "B", "B", "B", "B", "B", "B", "B", "B", "B", "B", "B", "V", "V", "V", "V", "V", "V", "V", "V"], "cartesian_positions_angstrom": [[2.563, 5.748, -13.717], [-2.262, 0.954, -13.716], [-4.173, 6.712, -13.711], [0.62, 1.915, -13.702], [-3.227, 3.84, -13.707], [-0.331, 4.795, -13.706], [-1.291, 7.672, -13.715], [-6.107, 2.873, -13.7], [-0.328, -0.012, -13.042], [1.596, 3.832, -13.036], [-1.31, 2.896, -13.04], [-3.205, 8.63, -13.044], [0.64, 6.711, -13.045], [-5.15, 4.794, -13.025], [-4.192, 1.915, -13.036], [-2.259, 5.749, -13.03], [2.086, 7.193, -12.123], [-4.64, 8.145, -12.095], [-2.758, 2.41, -12.09], [-0.797, 6.224, -12.096], [0.138, 3.369, -12.077], [-3.71, 5.271, -12.064], [-1.771, 9.096, -12.097], [-6.606, 4.325, -12.033], [-3.637, 10.067, -11.331], [-5.633, 6.223, -11.349], [-0.851, 1.465, -11.371], [-2.719, 7.168, -11.379], [-4.736, 3.344, -11.349], [0.175, 8.145, -11.386], [1.176, 5.278, -11.307], [-1.781, 4.348, -11.326], [2.212, 7.274, -10.017], [-3.002, 2.45, -10.018], [-4.604, 8.127, -10.004], [0.248, 3.308, -9.954], [-0.675, 6.374, -9.99], [-6.832, 4.39, -9.776], [-1.952, 9.752, -9.228], [-4.993, 5.841, -8.892], [-2.574, 5.699, -8.758], [1.173, 5.505, -8.719], [-1.278, 1.886, -8.634], [-1.963, 7.806, -7.664], [-5.774, 3.823, -7.546], [1.924, 7.579, -7.491], [-1.852, 3.87, -7.403], [-5.703, 7.584, -7.414], [-0.064, 7.709, -6.196], [-3.848, 3.815, -6.139], [-3.778, 7.758, -6.122], [-7.676, 3.808, -6.13], [0.051, 3.846, -6.061], [0.0, 9.616, -4.76], [-3.846, 5.77, -4.76], [-3.846, 9.616, -4.76], [0.0, 1.923, -4.76], [0.0, 5.77, -4.76], [1.923, 5.77, -3.4], [-1.923, 1.923, -3.4], [-1.923, 5.77, -3.4], [-1.923, 9.616, -3.4], [-5.77, 5.77, -3.4], [1.923, 7.693, -2.04], [-1.923, 3.846, -2.04], [-1.923, 7.693, -2.04], [-5.77, 3.846, -2.04], [-5.77, 7.693, -2.04], [-3.846, 7.693, -0.68], [-7.693, 3.846, -0.68], [0.0, 3.846, -0.68], [0.0, 7.693, -0.68], [-3.846, 3.846, -0.68], [-3.846, 9.616, 0.68], [0.0, 1.923, 0.68], [0.0, 5.77, 0.68], [0.0, 9.616, 0.68], [-3.846, 5.77, 0.68], [-1.923, 5.77, 2.04], [-1.923, 9.616, 2.04], [-5.77, 5.77, 2.04], [1.923, 5.77, 2.04], [-1.923, 1.923, 2.04], [-1.923, 7.693, 3.4], [-5.77, 3.846, 3.4], [-5.77, 7.693, 3.4], [1.923, 7.693, 3.4], [-1.923, 3.846, 3.4], [0.0, 3.846, 4.76], [0.0, 7.693, 4.76], [-3.846, 3.846, 4.76], [-3.846, 7.693, 4.76], [-3.846, 11.539, 4.76], [-0.006, 5.769, 6.125], [0.014, 9.611, 6.157], [-3.889, 5.771, 6.129], [-3.857, 9.627, 6.067], [0.047, 1.91, 6.147], [-1.967, 5.839, 7.454], [-1.986, 9.667, 7.445], [1.958, 5.733, 7.444], [-1.855, 1.822, 7.512], [-5.759, 5.778, 7.601], [-1.878, 3.842, 8.681], [-2.076, 7.801, 8.822], [1.89, 7.531, 8.917], [-5.876, 3.804, 8.922], [-5.58, 7.762, 8.916], [0.04, 4.215, 9.969], [-3.778, 3.503, 9.997], [-0.134, 7.745, 10.06], [-3.736, 7.9, 10.488], [2.224, 6.755, 11.204], [-6.666, 3.779, 11.237], [-3.993, 5.33, 11.277], [-2.811, 1.769, 11.308], [-0.955, 5.885, 11.321], [0.211, 2.474, 11.36], [-3.777, 9.543, 12.633], [1.005, 4.784, 12.651], [0.082, 7.659, 12.655], [-4.747, 2.891, 12.671], [-1.886, 3.833, 12.7], [-2.84, 6.761, 12.721], [-0.927, 0.908, 12.727], [-5.746, 5.707, 12.806], [-1.862, 8.651, 13.377], [-3.793, 4.793, 13.383], [1.992, 6.674, 13.389], [-2.847, 1.911, 13.402], [0.033, 2.876, 13.407], [-0.9, 5.743, 13.407], [-4.773, 7.679, 13.412], [-6.676, 3.791, 13.438], [0.55, 6.206, 14.268], [-0.438, 9.12, 14.272], [-2.353, 5.266, 14.275], [3.423, 7.146, 14.282], [-1.405, 2.39, 14.284], [-3.316, 8.169, 14.289], [1.483, 3.365, 14.296], [-5.226, 4.273, 14.3], [-1.388, 7.192, 15.142], [1.494, 8.142, 15.147], [-0.428, 4.307, 15.153], [-3.317, 3.339, 15.155], [-4.272, 6.23, 15.158], [2.46, 5.264, 15.158], [-2.354, 10.065, 15.161], [0.527, 1.414, 15.164], [-3.314, 8.152, 16.018], [-2.353, 5.264, 16.012], [0.534, 6.223, 16.01], [1.489, 3.346, 16.024], [-5.235, 4.297, 16.027], [-0.43, 9.109, 16.01], [-1.395, 2.38, 16.016], [3.416, 7.179, 16.018], [-4.757, 7.672, 16.946], [-3.793, 4.784, 16.945], [-0.91, 5.747, 16.938], [0.048, 2.864, 16.946], [-6.68, 3.818, 16.947], [-1.87, 8.631, 16.943], [-2.835, 1.899, 16.94], [1.974, 6.704, 16.942], [-2.832, 6.708, 17.605], [-1.872, 3.824, 17.606], [1.012, 4.786, 17.61], [-5.719, 5.746, 17.606], [-4.755, 2.858, 17.61], [0.053, 7.668, 17.601], [-0.911, 0.937, 17.603], [-3.794, 9.591, 17.612], [-4.757, 7.669, 19.251], [-3.795, 4.784, 19.251], [-0.911, 5.746, 19.249], [0.051, 2.861, 19.251], [-6.68, 3.822, 19.251], [-1.872, 8.63, 19.25], [-2.834, 1.899, 19.249], [1.974, 6.708, 19.25], [-2.833, 6.707, 19.906], [-1.872, 3.822, 19.906], [1.013, 4.784, 19.907], [-5.718, 5.746, 19.906], [-4.756, 2.861, 19.907], [0.052, 7.669, 19.904], [-0.91, 0.938, 19.905], [-3.795, 9.592, 19.908], [-4.276, 6.226, 20.835], [-3.314, 3.341, 20.835], [-0.43, 4.303, 20.835], [0.532, 1.418, 20.835], [-2.352, 10.072, 20.836], [-1.39, 7.188, 20.835], [1.494, 8.15, 20.835], [2.455, 5.265, 20.836], [-3.314, 8.149, 21.7], [-2.353, 5.264, 21.7], [0.532, 6.226, 21.7], [1.494, 3.341, 21.7], [-5.238, 4.303, 21.7], [-0.429, 9.111, 21.7], [-1.391, 2.38, 21.7], [3.417, 7.188, 21.7], [-4.275, 6.226, 22.558], [-3.314, 3.341, 22.558], [-0.429, 4.303, 22.558], [0.532, 1.418, 22.558], [-2.352, 10.072, 22.558], [-1.39, 7.188, 22.558], [1.494, 8.149, 22.558], [2.456, 5.265, 22.558], [-2.832, 6.707, 23.407], [-1.87, 3.822, 23.407], [1.014, 4.784, 23.407], [-5.717, 5.745, 23.407], [-4.756, 2.861, 23.407], [0.052, 7.669, 23.408], [-0.91, 0.937, 23.408], [-3.794, 9.592, 23.408], [-3.794, 4.784, 24.264], [-2.832, 1.9, 24.265], [0.053, 2.861, 24.265], [-6.68, 3.823, 24.266], [-1.871, 8.632, 24.265], [-0.909, 5.746, 24.265], [1.975, 6.708, 24.266], [-4.756, 7.67, 24.264], [-2.832, 6.709, 25.13], [-1.871, 3.822, 25.13], [1.014, 4.785, 25.131], [-5.717, 5.744, 25.13], [-4.756, 2.862, 25.131], [0.052, 7.671, 25.132], [-0.91, 0.937, 25.132], [-3.796, 9.594, 25.132], [-4.274, 6.228, 26.054], [-3.313, 3.344, 26.058], [-0.427, 4.305, 26.056], [0.533, 1.419, 26.056], [-2.353, 10.076, 26.057], [-1.39, 7.192, 26.058], [1.494, 8.153, 26.062], [2.456, 5.267, 26.059], [-2.347, 5.266, 26.711], [-1.389, 2.382, 26.715], [1.497, 3.341, 26.71], [-5.236, 4.303, 26.716], [-0.429, 9.117, 26.716], [0.534, 6.23, 26.714], [3.415, 7.19, 26.72], [-3.314, 8.153, 26.713]]}, "structure_relaxed_in_r2scan": {"lattice_angstrom": [[3.846, 7.693, 0.0], [-7.693, 3.846, 0.0], [-2.995, -1.464, 42.072]], "species": ["V", "V", "V", "V", "V", "V", "V", "V", "B", "B", "B", "B", "B", "B", "B", "B", "B", "B", "B", "B", "B", "B", "B", "B", "V", "V", "V", "V", "V", "V", "V", "V", "Si", "Si", "Si", "Si", "Si", "V", "Si", "Si", "Si", "Si", "Si", "Si", "Si", "Si", "Si", "Si", "Si", "Si", "Si", "Si", "Si", "Si", "Si", "Si", "Si", "Si", "Si", "Si", "Si", "Si", "Si", "Si", "Si", "Si", "Si", "Si", "Si", "Si", "Si", "Si", "Si", "Si", "Si", "Si", "Si", "Si", "Si", "Si", "Si", "Si", "Si", "Si", "Si", "Si", "Si", "Si", "Si", "Si", "Si", "Si", "Si", "Si", "Si", "Si", "Si", "Si", "Si", "Si", "Si", "Si", "Si", "Si", "Si", "Si", "Si", "Si", "Si", "Si", "Si", "Si", "Si", "Si", "Si", "Si", "Si", "Si", "V", "V", "V", "V", "V", "V", "V", "V", "B", "B", "B", "B", "B", "B", "B", "B", "B", "B", "B", "B", "B", "B", "B", "B", "V", "V", "V", "V", "V", "V", "V", "V", "B", "B", "B", "B", "B", "B", "B", "B", "B", "B", "B", "B", "B", "B", "B", "B", "V", "V", "V", "V", "V", "V", "V", "V", "V", "V", "V", "V", "V", "V", "V", "V", "B", "B", "B", "B", "B", "B", "B", "B", "B", "B", "B", "B", "B", "B", "B", "B", "V", "V", "V", "V", "V", "V", "V", "V", "B", "B", "B", "B", "B", "B", "B", "B", "B", "B", "B", "B", "B", "B", "B", "B", "V", "V", "V", "V", "V", "V", "V", "V", "B", "B", "B", "B", "B", "B", "B", "B", "B", "B", "B", "B", "B", "B", "B", "B", "V", "V", "V", "V", "V", "V", "V", "V"], "cartesian_positions_angstrom": [[2.58, 5.755, -13.702], [-2.252, 0.958, -13.712], [-4.152, 6.723, -13.693], [0.637, 1.923, -13.694], [-3.21, 3.847, -13.692], [-0.317, 4.801, -13.694], [-1.276, 7.672, -13.698], [-6.089, 2.885, -13.688], [-0.322, 0.002, -13.042], [1.607, 3.845, -13.026], [-1.293, 2.897, -13.042], [-3.185, 8.652, -13.035], [0.655, 6.707, -13.037], [-5.129, 4.812, -13.021], [-4.18, 1.918, -13.035], [-2.24, 5.746, -13.019], [2.095, 7.21, -12.112], [-4.622, 8.162, -12.091], [-2.741, 2.414, -12.084], [-0.774, 6.222, -12.072], [0.153, 3.376, -12.074], [-3.688, 5.277, -12.042], [-1.761, 9.109, -12.072], [-6.587, 4.336, -12.029], [-3.646, 10.1, -11.334], [-5.611, 6.225, -11.364], [-0.84, 1.476, -11.352], [-2.712, 7.182, -11.393], [-4.699, 3.368, -11.349], [0.176, 8.157, -11.397], [1.198, 5.279, -11.282], [-1.762, 4.343, -11.327], [2.17, 7.284, -10.007], [-2.968, 2.43, -10.012], [-4.553, 8.15, -10.007], [0.253, 3.293, -9.946], [-0.658, 6.418, -9.965], [-6.833, 4.377, -9.774], [-1.976, 9.756, -9.32], [-4.983, 5.853, -8.894], [-2.576, 5.735, -8.727], [1.137, 5.403, -8.74], [-1.246, 1.866, -8.614], [-1.958, 7.842, -7.662], [-5.801, 3.846, -7.542], [1.89, 7.535, -7.515], [-1.837, 3.883, -7.417], [-5.712, 7.547, -7.387], [-0.065, 7.708, -6.192], [-3.847, 3.811, -6.156], [-3.776, 7.752, -6.112], [-7.703, 3.804, -6.135], [0.048, 3.846, -6.044], [0.0, 9.616, -4.76], [-3.846, 5.77, -4.76], [-3.846, 9.616, -4.76], [0.0, 1.923, -4.76], [0.0, 5.77, -4.76], [1.923, 5.77, -3.4], [-1.923, 1.923, -3.4], [-1.923, 5.77, -3.4], [-1.923, 9.616, -3.4], [-5.77, 5.77, -3.4], [1.923, 7.693, -2.04], [-1.923, 3.846, -2.04], [-1.923, 7.693, -2.04], [-5.77, 3.846, -2.04], [-5.77, 7.693, -2.04], [-3.846, 7.693, -0.68], [-7.693, 3.846, -0.68], [0.0, 3.846, -0.68], [0.0, 7.693, -0.68], [-3.846, 3.846, -0.68], [-3.846, 9.616, 0.68], [0.0, 1.923, 0.68], [0.0, 5.77, 0.68], [0.0, 9.616, 0.68], [-3.846, 5.77, 0.68], [-1.923, 5.77, 2.04], [-1.923, 9.616, 2.04], [-5.77, 5.77, 2.04], [1.923, 5.77, 2.04], [-1.923, 1.923, 2.04], [-1.923, 7.693, 3.4], [-5.77, 3.846, 3.4], [-5.77, 7.693, 3.4], [1.923, 7.693, 3.4], [-1.923, 3.846, 3.4], [0.0, 3.846, 4.76], [0.0, 7.693, 4.76], [-3.846, 3.846, 4.76], [-3.846, 7.693, 4.76], [-3.846, 11.539, 4.76], [-0.002, 5.766, 6.131], [0.012, 9.614, 6.152], [-3.884, 5.771, 6.123], [-3.857, 9.625, 6.06], [0.046, 1.919, 6.133], [-1.969, 5.84, 7.456], [-1.991, 9.659, 7.439], [1.97, 5.738, 7.444], [-1.856, 1.819, 7.487], [-5.758, 5.782, 7.584], [-1.89, 3.833, 8.669], [-2.078, 7.803, 8.829], [1.936, 7.548, 8.906], [-5.907, 3.807, 8.902], [-5.56, 7.758, 8.914], [0.04, 4.24, 9.948], [-3.813, 3.51, 9.978], [-0.098, 7.758, 10.026], [-3.736, 7.946, 10.52], [2.148, 6.681, 11.206], [-6.659, 3.806, 11.232], [-4.008, 5.358, 11.233], [-2.855, 1.763, 11.285], [-0.948, 5.901, 11.321], [0.206, 2.49, 11.344], [-3.772, 9.564, 12.618], [0.989, 4.759, 12.664], [0.084, 7.651, 12.674], [-4.719, 2.903, 12.68], [-1.883, 3.818, 12.71], [-2.842, 6.746, 12.719], [-0.932, 0.904, 12.717], [-5.744, 5.717, 12.815], [-1.861, 8.652, 13.376], [-3.785, 4.781, 13.381], [1.991, 6.672, 13.397], [-2.846, 1.895, 13.401], [0.032, 2.869, 13.405], [-0.897, 5.736, 13.402], [-4.774, 7.685, 13.406], [-6.677, 3.802, 13.428], [0.55, 6.2, 14.271], [-0.436, 9.114, 14.273], [-2.352, 5.261, 14.275], [3.424, 7.155, 14.287], [-1.402, 2.38, 14.292], [-3.32, 8.176, 14.28], [1.483, 3.369, 14.301], [-5.22, 4.27, 14.301], [-1.388, 7.193, 15.143], [1.495, 8.139, 15.156], [-0.433, 4.3, 15.159], [-3.306, 3.332, 15.163], [-4.27, 6.23, 15.153], [2.459, 5.261, 15.159], [-2.352, 10.067, 15.155], [0.528, 1.41, 15.167], [-3.312, 8.146, 16.016], [-2.353, 5.265, 16.011], [0.533, 6.222, 16.009], [1.489, 3.344, 16.026], [-5.233, 4.295, 16.024], [-0.425, 9.106, 16.012], [-1.392, 2.375, 16.02], [3.418, 7.181, 16.018], [-4.755, 7.666, 16.944], [-3.793, 4.78, 16.944], [-0.911, 5.746, 16.936], [0.049, 2.858, 16.95], [-6.68, 3.816, 16.944], [-1.869, 8.626, 16.938], [-2.832, 1.892, 16.944], [1.976, 6.702, 16.942], [-2.833, 6.704, 17.606], [-1.872, 3.823, 17.61], [1.016, 4.78, 17.61], [-5.717, 5.742, 17.608], [-4.756, 2.855, 17.611], [0.052, 7.664, 17.605], [-0.909, 0.934, 17.612], [-3.793, 9.585, 17.609], [-4.757, 7.667, 19.245], [-3.794, 4.781, 19.246], [-0.908, 5.742, 19.246], [0.053, 2.857, 19.248], [-6.678, 3.818, 19.247], [-1.87, 8.626, 19.245], [-2.832, 1.896, 19.246], [1.976, 6.706, 19.247], [-2.832, 6.704, 19.911], [-1.871, 3.82, 19.912], [1.014, 4.782, 19.912], [-5.717, 5.742, 19.914], [-4.755, 2.858, 19.914], [0.052, 7.666, 19.912], [-0.909, 0.935, 19.912], [-3.794, 9.588, 19.915], [-4.276, 6.225, 20.837], [-3.313, 3.34, 20.838], [-0.428, 4.3, 20.837], [0.534, 1.415, 20.838], [-2.352, 10.069, 20.838], [-1.389, 7.185, 20.837], [1.495, 8.147, 20.838], [2.456, 5.263, 20.838], [-3.312, 8.147, 21.696], [-2.35, 5.261, 21.697], [0.532, 6.223, 21.697], [1.496, 3.339, 21.696], [-5.236, 4.302, 21.697], [-0.429, 9.11, 21.696], [-1.39, 2.378, 21.696], [3.417, 7.184, 21.697], [-4.275, 6.223, 22.564], [-3.313, 3.34, 22.564], [-0.429, 4.302, 22.563], [0.533, 1.418, 22.565], [-2.351, 10.069, 22.564], [-1.39, 7.186, 22.563], [1.494, 8.148, 22.564], [2.456, 5.263, 22.564], [-2.832, 6.705, 23.41], [-1.87, 3.821, 23.41], [1.015, 4.782, 23.411], [-5.717, 5.744, 23.411], [-4.756, 2.859, 23.411], [0.052, 7.668, 23.412], [-0.91, 0.936, 23.412], [-3.795, 9.59, 23.412], [-3.794, 4.783, 24.278], [-2.834, 1.899, 24.276], [0.055, 2.858, 24.278], [-6.68, 3.821, 24.282], [-1.872, 8.63, 24.276], [-0.91, 5.744, 24.277], [1.974, 6.707, 24.278], [-4.756, 7.666, 24.28], [-2.832, 6.705, 25.136], [-1.87, 3.821, 25.138], [1.016, 4.782, 25.137], [-5.716, 5.741, 25.138], [-4.757, 2.86, 25.138], [0.052, 7.67, 25.14], [-0.91, 0.936, 25.141], [-3.796, 9.591, 25.139], [-4.274, 6.222, 26.06], [-3.313, 3.34, 26.058], [-0.426, 4.303, 26.057], [0.534, 1.415, 26.061], [-2.355, 10.071, 26.061], [-1.392, 7.186, 26.059], [1.494, 8.151, 26.064], [2.456, 5.263, 26.065], [-2.345, 5.265, 26.721], [-1.39, 2.381, 26.726], [1.497, 3.338, 26.718], [-5.235, 4.299, 26.728], [-0.428, 9.117, 26.722], [0.533, 6.226, 26.723], [3.408, 7.186, 26.727], [-3.316, 8.147, 26.727]]}}], "notes_on_the_results": {"notes": ["the chemical potentials given are in the middle of the range that the two crystals allow; the search could add or remove atoms at those, as if from a reservoir, and the interface energy includes what that gained; had the two crystals been their only source, with pure elements left over, the same cells would give about 2.9 J/m², or less if those elements reacted in turn"]}, "run_times": ["structure search with the learned potential PET-MAD, 3 runs (214 to 254 atoms): 1,622 to 1,798 s each on 16 vCPUs (AMD EPYC).", "r²SCAN relaxation in our DFT code (254 atoms): 280 s on 16 vCPUs (AMD EPYC).", "r²SCAN single point in our DFT code (254 atoms): 712 s on 60 vCPUs (AMD EPYC)."]}